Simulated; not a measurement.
{"formula": "PrNi4B", "space_group": "P6/mmm", "property": "plasma frequency and Fermi velocity", "method": {"name": "r²SCAN", "program": "Our DFT code and BoltzTraP2 26.3.1", "known_error": "In our tests on 28 metals, its plasma frequencies missed the measured ones by 13% in the median and were mostly too high, most of all in the magnets Fe and FeSn, at 1.7 and 2.6 times the measured."}, "notes": ["BoltzTraP2 interpolated the bands from 126 irreducible k-points. The sums over the Fermi surface are at 300 K, without spin–orbit coupling. The plasma frequency is Drude's, unscreened. All electrons are taken to have one mean free path λ, which isn't calculated. Correlations that make electrons heavier are left out.", "The remaining notes are on the crystal's structure and ground state.", "Pr is calculated as trivalent, with its 4f electrons held in the core, so their moment and levels are left out. Its PAW file is pslibrary's, regenerated with an added f projector that was set by agreement with VASP."], "structure": {"cell": {"a": 5.056, "c": 6.917}, "sites": [["Pr", "1a", 0, 0, 0], ["Pr", "1b", 0, 0, 0.5], ["Ni", "2c", "1/3", "2/3", 0], ["Ni", "6i", 0.5, 0, 0.2938], ["B", "2d", "1/3", "2/3", 0.5]], "relaxed_in": "r²SCAN", "starting_structure": "a calculated one from the Materials Project"}, "values": {"plasma_frequency_eV": 3.49, "rms_fermi_velocity_1e5_m_per_s": 4.06, "resistivity_times_mean_free_path_1e-16_ohm_m2": 17.3, "lowest_plasma_frequency_eV": 2.58, "highest_plasma_frequency_eV": 4.81, "resistivity_times_mean_free_path_along_best_axis_1e-16_ohm_m2": 9.48, "resistivity_times_mean_free_path_along_worst_axis_1e-16_ohm_m2": 29.3}, "ground_state": {"method": "r²SCAN", "program": "our DFT code", "energy_above_hull_meV_per_atom": 0, "magnetic_order_without_4f_moments": "none"}, "notes_on_the_results": {"notes": ["The plasma frequency is 2.58 eV in the ab plane and 4.81 along c, with a root mean square of 3.49. On their own k-mesh, these sums have 0.36 states per eV and atom at the Fermi level.", "The resistivity times λ is 29.3 × 10⁻¹⁶ Ω m² in the ab plane and 9.48 along c, with a harmonic mean of 17.3."]}, "run_times": {"this_property": ["Our DFT code, r²SCAN single point with band energies (12 atoms, 384 k-points, bands at 48 k-points): 18 s on 4 vCPUs (AMD EPYC).", "Our DFT code, r²SCAN single point with band energies, 2 runs (12 atoms, 384 k-points): 11 s (bands at 320 k-points) and 14 s (bands at 126 k-points) on 16 vCPUs (AMD EPYC).", "BoltzTraP2, band interpolation and Boltzmann transport, 2 runs (12 atoms, 9 bands): 3 s (126 irreducible k-points) and 4 s (48 irreducible k-points) on 4 vCPUs (AMD EPYC).", "Together these used 8.3 vCPU-minutes."]}}